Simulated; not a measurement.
{"formula": "Ta4Rh5", "space_group": "I4/mmm", "property": "surface energy and work function", "of": {"face": "(1 0 0)", "terminations": ["Ta2Rh, with 2 Rh at 1.39 Å beneath it as cut", "2 Rh, with Ta at 0.18 Å beneath it as cut"]}, "method": {"name": "r²SCAN on a slab", "program": "dft", "known_error": "In our r²SCAN tests, work functions were 0.2 eV too low on average and up to 0.7 (37 faces of 16 crystals), and five elements' mean surface energies within 21% of measurement; compounds' are untested."}, "notes": ["The surface stress is rough: in our test on one face of a metal, it went from 0.8 to 1.9 N/m with the mesh and the thickness.", "The slab's two sides differ, so its energy and stress are their means, and any pair of numbers is in the order of the terminations.", "The slab is bare and stoichiometric. A learned potential (PET-OMat) chose its cut and starting positions, from which r²SCAN relaxed it, with its middle held. A reconstruction may have been missed, and no other thickness was tried.", "The values leave out spin–orbit coupling."], "values": {"mean_surface_energy_J_per_m2": 2.67, "work_function_eV": [3.75, 4.14], "mean_tensile_surface_stress_averaged_over_directions_N_per_m": 1.6, "outer_atoms_move_out_from_slab_middle_A": [{"Ta": -0.14, "Rh": -0.06}, {"Rh": -0.2}]}, "structure": {"cell": {"a": 8.424, "c": 3.928}, "sites": [["Ta", "8i", 0.3132, 0, 0], ["Rh", "2a", 0, 0, 0], ["Rh", "8h", 0.3347, 0.3347, 0]], "relaxed_in": "r²SCAN", "starting_structure": "a calculated one from the Alexandria database", "slab": {"atoms": 27, "thickness_A": 12.6, "surface_cell": {"a": 3.93, "b": 8.42, "gamma": 90.0}}}, "ground_state": {"method": "r²SCAN", "program": "dft", "energy_above_hull_meV_per_atom": 24, "magnetic_order": "none"}, "notes_on_the_results": {"notes": ["The cut breaks 21.2 Ta–Rh (2.64 to 2.82 Å), 18.1 Rh–Rh (2.78 to 2.79 Å) and 15.1 Ta–Ta (2.97 to 3.15 Å) bonds per nm², for the two new faces together.", "Another cut of this face gives 2.79 J/m²."]}, "run_times": {"this_property": ["The learned potential PET-OMat, first guess at the structure, which DFT may not use (9 atoms): 13 s on 4 vCPUs (AMD EPYC).", "The learned potential PET-OMat, screening and relaxations of candidate slabs, 3 runs (at most 112 atoms): from 36 s (1 face) to 3.3 min (12 faces) on 16 vCPUs (AMD EPYC), summing to 4.6 min.", "r²SCAN relaxation in a fixed cell, 5 runs (cell with vacuum): from 60 s (45 atoms, 25 k-points, 6 steps) to 2.6 min (54 atoms, 40 k-points, 6 steps) on 16 vCPUs (Intel Xeon), summing to 8.1 min.", "r²SCAN single point, 8 runs: from 38 s (9 atoms, 2,156 k-points) to 4.6 min (54 atoms, 70 k-points, cell with vacuum) on 16 vCPUs (Intel Xeon), summing to 17 min.", "r²SCAN single point, 2 runs (9 atoms): 97 s (1,421 k-points) and 3.3 min (1,568 k-points) on 4 vCPUs (Intel Xeon).", "Together these used 8.1 vCPU-hours.", "These runs were for 5 cuts of its faces together."]}}